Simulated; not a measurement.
{"conductor": "W (bcc)", "space_group": "Im-3m (229)", "shape": "a free-standing (111) film", "atoms_in_the_bare_cut's_repeat": "W8", "nominal_thickness_nm_at_r²SCAN's_lattice": 0.73, "series": ["The (111) films of W (bcc)", "Conductors' bare films of about 0.7 nm in thickness"], "about": "The ballistic conductance counts the channels that are open along the current, with the atoms at rest. It's the most that this perfect periodic structure could pass, with ideal contacts, and isn't a resistivity: a real line conducts far less once it's longer than a mean free path, and roughness can scatter its surface's states most.", "method": "Plane-wave PAW DFT in VASP, in r²SCAN, PBEsol, RPBE and PBEsol+SOC, at 450 eV, with the datasets W_sv, about 15 Å of vacuum and no dipole correction. The structure is r²SCAN's, and in PBEsol and RPBE it's scaled evenly to that method's own bulk volume, without being relaxed again. PBEsol+SOC adds spin–orbit coupling to PBEsol's converged potential, without further self-consistency. The self-consistent run, which gives the work function, has a Gaussian smearing of 0.06 eV, and k-points that span 60 Å or more. In its fixed potential we took the bands and their slopes at 346 k-points in r²SCAN, on a mesh that is 2 times as fine near the Fermi level. Our own script then continued each level linearly across its cell of that mesh, found the chemical potential at 300 K, and averaged the number of open channels over the electrons' energies. The bulk's values are calculated likewise, along the same direction. The nominal thickness is that of a layer that holds the conductor's atoms at the bulk's mean volume for an atom. The excess energy is at 0 K, over as much of the bulk crystal as its atoms make. 1 fΩ m² is 10⁻¹⁵ Ω m², and one quantum is 77.5 µS.", "structure_found_by": "It's a flat cut through the crystal. It keeps r²SCAN's bulk lattice along its plane, in the shortest repeat. PBEsol relaxed all its atoms, both as cut and from a shaken start with no symmetry. The shaken one ended no lower, to within 5 meV, so r²SCAN then relaxed the other. Longer repeats and other packings weren't searched, so it needn't be the lowest form, and a real film might reconstruct or break up. r²SCAN's relaxation has 0.1 eV of smearing, and k-points that span 40 Å or more. With those it also tried a start with parallel moments and one with mixed signs. The cell is 0.006 eV lower with moments, so it was relaxed again with them, and the other methods start from those. Each method's final run also started from larger moments, whose state is taken, with no further relaxation, if it's over 3 meV lower. Another magnetic order may be lower still.", "tests": "Our sums gave free electrons' exact conductance within 1% in one, two and three dimensions, but they can miscount at a node or a small gap, usually upwards, unless the mesh there is very fine. Several metals' bulk conductances are within about 1% of those that a second code, our DFT code, gave by another method, and CoSi's and CuAl2's within 3%. A finer mesh moved most tested bulks' by at most about 1%. In seven films, of Cu, Ru, Mo, NiAl, MoP, CoSi and NbAs, a cutoff of 600 eV, 5 Å more vacuum, denser k-points or a finer mesh for the bands moved r²SCAN's conductance by at most 1.1%, its excess energy by 0.4% and its work function by 0.03 eV (0.7%). ", "lab_check": "The conductance hasn't been checked against measurements. The work functions missed our check, on 24 clean faces of ten elements, in films of 1.5 nm or more, against Derry, Kern and Worth's recommended values (as arXiv:1902.07811 quotes them). On average r²SCAN's were 0.28 eV (5.9%) off, PBEsol's 0.20 eV (4.2%) and RPBE's 0.41 eV (8.7%), mostly too low, where our mark was 5%. Their changes between faces were 38 to 43% off, against a mark of 35%, though about 89% had the right sign.", "doubts": ["Some of these results are doubtful; see the notes after them."], "results": {"r²SCAN": {"ballistic_conductance_along": {"[10-1]": {"in_quanta_of_2e2_over_h_per_nm_of_width": 4.99, "per_area_of_the_cross_section_per_fOhm_m2": 0.527, "the_bulk's_per_fOhm_m2": 0.791, "over_the_bulk's": 0.666, "quanta_with_the_chemical_potential_shifted_by_eV": {"-0.2": 5.15, "-0.1": 5.52, "+0.1": 6.09, "+0.2": 6.72}, "percent_in_the_up_spin": 52, "conductivity_over_the_bulk's_if_all_states_had_one_lifetime": 0.247}, "[1-21]": {"in_quanta_of_2e2_over_h_per_nm_of_width": 4.85, "per_area_of_the_cross_section_per_fOhm_m2": 0.513, "the_bulk's_per_fOhm_m2": 0.827, "over_the_bulk's": 0.621, "quanta_with_the_chemical_potential_shifted_by_eV": {"-0.2": 4.98, "-0.1": 5.43, "+0.1": 5.91, "+0.2": 6.59}, "percent_in_the_up_spin": 53, "conductivity_over_the_bulk's_if_all_states_had_one_lifetime": 0.247}}, "density_of_states_at_the_chemical_potential_per_eV_and_atom_of_the_conductor": 0.612, "the_bulk's_density_of_states": 0.37, "work_function_eV": 4.32, "excess_energy_eV_per_atom": 1.086, "excess_energy_per_nominal_surface_J_m2": 3.99, "moments_in_the_atoms'_spheres_muB": {"least": -0.01, "most": 0.2, "sum": 0.74}}, "PBEsol": {"lengths_scaled_by": 0.9949, "ballistic_conductance_along": {"[10-1]": {"in_quanta_of_2e2_over_h_per_nm_of_width": 7.14, "per_area_of_the_cross_section_per_fOhm_m2": 0.759, "the_bulk's_per_fOhm_m2": 0.907, "over_the_bulk's": 0.837, "quanta_with_the_chemical_potential_shifted_by_eV": {"-0.2": 4.5, "-0.1": 5.25, "+0.1": 6.13, "+0.2": 5.35}, "conductivity_over_the_bulk's_if_all_states_had_one_lifetime": 0.217}, "[1-21]": {"in_quanta_of_2e2_over_h_per_nm_of_width": 7.07, "per_area_of_the_cross_section_per_fOhm_m2": 0.752, "the_bulk's_per_fOhm_m2": 0.944, "over_the_bulk's": 0.796, "quanta_with_the_chemical_potential_shifted_by_eV": {"-0.2": 4.35, "-0.1": 5.1, "+0.1": 6.09, "+0.2": 5.28}, "conductivity_over_the_bulk's_if_all_states_had_one_lifetime": 0.217}}, "density_of_states_at_the_chemical_potential_per_eV_and_atom_of_the_conductor": 1.58, "the_bulk's_density_of_states": 0.442, "work_function_eV": 4.36, "excess_energy_eV_per_atom": 1.095, "excess_energy_per_nominal_surface_J_m2": 4.06, "moments_in_the_atoms'_spheres_muB": "none"}, "RPBE": {"lengths_scaled_by": 1.008, "ballistic_conductance_along": {"[10-1]": {"in_quanta_of_2e2_over_h_per_nm_of_width": 6.51, "per_area_of_the_cross_section_per_fOhm_m2": 0.683, "the_bulk's_per_fOhm_m2": 0.819, "over_the_bulk's": 0.834, "quanta_with_the_chemical_potential_shifted_by_eV": {"-0.2": 4.58, "-0.1": 5.25, "+0.1": 6.44, "+0.2": 5.61}, "percent_in_the_up_spin": 52, "conductivity_over_the_bulk's_if_all_states_had_one_lifetime": 0.249}, "[1-21]": {"in_quanta_of_2e2_over_h_per_nm_of_width": 6.41, "per_area_of_the_cross_section_per_fOhm_m2": 0.672, "the_bulk's_per_fOhm_m2": 0.855, "over_the_bulk's": 0.787, "quanta_with_the_chemical_potential_shifted_by_eV": {"-0.2": 4.38, "-0.1": 5.11, "+0.1": 6.36, "+0.2": 5.54}, "percent_in_the_up_spin": 53, "conductivity_over_the_bulk's_if_all_states_had_one_lifetime": 0.249}}, "density_of_states_at_the_chemical_potential_per_eV_and_atom_of_the_conductor": 1.25, "the_bulk's_density_of_states": 0.428, "work_function_eV": 4.13, "excess_energy_eV_per_atom": 0.975, "excess_energy_per_nominal_surface_J_m2": 3.53, "moments_in_the_atoms'_spheres_muB": {"least": 0.0, "most": 0.13, "sum": 0.48}}, "PBEsol+SOC": {"lengths_scaled_by": 0.9949, "ballistic_conductance_along": {"[10-1]": {"in_quanta_of_2e2_over_h_per_nm_of_width": 6.01, "per_area_of_the_cross_section_per_fOhm_m2": 0.639, "the_bulk's_per_fOhm_m2": 0.824, "over_the_bulk's": 0.776, "quanta_with_the_chemical_potential_shifted_by_eV": {"-0.2": 4.21, "-0.1": 4.11, "+0.1": 5.34, "+0.2": 4.48}, "conductivity_over_the_bulk's_if_all_states_had_one_lifetime": 0.178}, "[1-21]": {"in_quanta_of_2e2_over_h_per_nm_of_width": 6.18, "per_area_of_the_cross_section_per_fOhm_m2": 0.657, "the_bulk's_per_fOhm_m2": 0.858, "over_the_bulk's": 0.767, "quanta_with_the_chemical_potential_shifted_by_eV": {"-0.2": 4.06, "-0.1": 4.06, "+0.1": 5.44, "+0.2": 4.42}, "conductivity_over_the_bulk's_if_all_states_had_one_lifetime": 0.178}}, "density_of_states_at_the_chemical_potential_per_eV_and_atom_of_the_conductor": 1.43, "the_bulk's_density_of_states": 0.411}}, "agreement_on_the_conductance_per_area": {"[10-1]": {"range_across_methods_as_percent_of_their_mean": 36, "it_is": "below the bulk's in every method"}, "[1-21]": {"range_across_methods_as_percent_of_their_mean": 37, "it_is": "below the bulk's in every method"}}, "inside_the_film": {"about": "In r²SCAN. The shares of the conductance along [10-1] weigh each state by its projections on the atoms' spheres, which favour d orbitals.", "layers": 8, "spacings_of_the_top_layers_in_the_bulk_and_here_A": [[0.916, 0.737], [0.916, 0.727], [0.916, 1.058]], "percent_of_the_conductance_by_layer_from_the_top": [["W", 17.9], ["W", 10.1], ["W", 14.2], ["W", 7.8], ["W", 7.8], ["W", 14.2], ["W", 10.1], ["W", 17.9]]}, "structure_in_r²SCAN": {"repeat_A": [[4.487, 0.0, 0.0], [2.2435, 3.8859, 0.0]], "currents'_directions": {"[10-1]": [1.0, 0.0, 0.0], "[1-21]": [0.0, -1.0, 0.0]}, "atoms_A": [["W", 2.244, 1.295, 7.74], ["W", 0.0, 0.0, 8.476], ["W", 4.487, 2.591, 9.203], ["W", 2.244, 1.295, 10.262], ["W", 0.0, 0.0, 11.138], ["W", 4.487, 2.591, 12.197], ["W", 2.244, 1.295, 12.924], ["W", 0.0, 0.0, 13.66]], "their_moments_muB": [0.18, 0.04, 0.11, -0.01, -0.01, 0.11, 0.04, 0.18]}, "notes_on_the_results": {"doubts": ["It has moments in r²SCAN, unlike the bulk in these runs. r²SCAN tends to overestimate a metal's moments, so they may be too large or spurious.", "The methods differ by over half on the largest moment, which is part of their spread."]}, "run_times": ["r²SCAN relaxation of a bulk crystal, in VASP, 2 runs (1 atoms): 13 to 32 s each on 16 vCPUs (AMD EPYC, Intel Xeon).", "r²SCAN bands of a bulk crystal, in VASP (1 atoms): 272 s on 16 vCPUs (AMD EPYC).", "PBEsol relaxation of a bulk crystal, in VASP, 2 runs (1 atoms): 5 to 12 s each on 16 vCPUs (AMD EPYC).", "PBEsol bands of a bulk crystal, in VASP (1 atoms): 67 s on 16 vCPUs (Intel Xeon).", "RPBE relaxation of a bulk crystal, in VASP, 2 runs (1 atoms): 11 to 16 s each on 16 vCPUs (AMD EPYC, Intel Xeon).", "RPBE bands of a bulk crystal, in VASP (1 atoms): 48 s on 16 vCPUs (Intel Xeon).", "PBEsol bands with spin–orbit coupling of a bulk crystal, in VASP (1 atoms): 193 s on 16 vCPUs (Intel Xeon).", "PBEsol relaxation of a film, in VASP, 2 runs (8 atoms): 296 to 407 s each on 16 vCPUs (AMD EPYC, Intel Xeon).", "r²SCAN relaxation of a film, in VASP, 2 runs (8 atoms): 228 to 927 s each on 16 vCPUs (AMD EPYC).", "r²SCAN single point of a film, in VASP, 3 runs (8 atoms): 398 to 757 s each on 16 vCPUs (AMD EPYC).", "r²SCAN bands of a film, in VASP (8 atoms): 5,659 s on 16 vCPUs (AMD EPYC).", "r²SCAN single point of a bulk crystal, in VASP (1 atoms): 32 s on 16 vCPUs (AMD EPYC).", "PBEsol bands of a film, in VASP (8 atoms): 2,150 s on 16 vCPUs (Intel Xeon).", "PBEsol single point of a film, in VASP (8 atoms): 356 s on 16 vCPUs (AMD EPYC).", "PBEsol single point of a bulk crystal, in VASP (1 atoms): 22 s on 16 vCPUs (Intel Xeon).", "RPBE bands of a film, in VASP (8 atoms): 2,232 s on 16 vCPUs (Intel Xeon).", "RPBE single point of a film, in VASP (8 atoms): 219 s on 16 vCPUs (AMD EPYC).", "RPBE single point of a bulk crystal, in VASP (1 atoms): 23 s on 16 vCPUs (Intel Xeon).", "PBEsol bands with spin–orbit coupling of a film, in VASP (8 atoms): 7,625 s on 16 vCPUs (Intel Xeon)."]}